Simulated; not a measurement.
{"formula": "Y2PtAl6", "space_group": "P-3m1", "property": "electric field gradients and quadrupole couplings", "method": {"name": "r²SCAN", "program": "dft", "known_error": "These runs use's own PAW data, which differ from the ground state's."}, "notes": ["The gradients are for atoms at rest. Vzz is the tensor's principal value of largest size. A coupling is the size of eQVzz/h, for the isotope's tabulated quadrupole moment Q (Stone, IAEA, INDC(NDS)-0833, 2021).", "Spin–orbit coupling is left out, which can move the gradients at and beside Pt. In our tests it moved some heavy elements' by next to nothing, and Bi's in Bi₂Se₃ by over half.", "We haven't compared a gradient at Pt with measurement, so the known error doesn't cover it."], "caution": "Some of these results are doubtful; see the notes after them.", "structure": {"cell": {"a": 5.763, "c": 5.913}, "sites": [["Y", "2d", "1/3", "2/3", 0.1304], ["Pt", "1a", 0, 0, 0], ["Al", "6i", 0.1718, 0.8282, 0.6777]], "relaxed_in": "r²SCAN", "starting_structure": "a calculated one from the Alexandria database"}, "values": {"sites": {"Y": {"Vzz_1e21_V_per_m2": 5.39, "asymmetry": 0.0}, "Pt": {"Vzz_1e21_V_per_m2": -1.11, "asymmetry": 0.0, "Vzz_axis": "along c"}, "Al": {"Vzz_1e21_V_per_m2": -1.07, "asymmetry": 0.96, "isotope": "27Al", "quadrupole_coupling_size_MHz": 3.78, "highest_NQR_line_MHz": 1.01}}}, "ground_state": {"method": "r²SCAN", "program": "dft", "energy_above_hull_meV_per_atom": 105, "magnetic_order": "none"}, "notes_on_the_results": {"notes": ["By Löwdin's projections in the DFT code, Pt's d orbitals hold 9.03 electrons, and dxy + dx²−y² − (dxz + dyz)/2 − dz² is +0.03, with z along the axis of Vzz. These counts move charge from anions to cations, so they compare only between sites with like neighbours, and to about 0.03 electron. A positive imbalance makes Vzz more positive, but uneven p orbitals, which aren't counted, often outweigh it.", "The gradient at Pt is what is left of large parts that cancel.", "At Y and Al, a coarser mesh of k-points may change the gradient by up to a quarter, or by 0.04 × 10²¹ V/m² where it is small.", "Where the asymmetry is near 1, Vzz's sign and axis say little."]}, "run_times": {"this_property": ["r²SCAN single point with electric field gradients (9 atoms, 14×14×14 k-mesh): 73 s on 4 vCPUs (Intel Xeon).", "r²SCAN single point with electric field gradients on a coarser k-mesh as a check (9 atoms, 11×11×11 k-mesh): 48 s on 4 vCPUs (Intel Xeon).", "r²SCAN single point (9 atoms, 675 k-points): 16 s on 4 vCPUs (Intel Xeon).", "Together these used 9.1 vCPU-minutes."]}}